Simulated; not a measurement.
{"material": "amorphous SiO₂/largely crystalline HfO₂ with an oxide layer of 50% Ga and 50% Tc", "family": "dipole layers between amorphous silica and largely crystalline hafnia", "design": {"dopant": "Ga", "codopant": "Tc", "share": 50}, "added_cations_1e14_per_cm2": {"Ga": 3.63, "Tc": 3.63}, "method": "Learned potentials made this structure. NEP89 quenched the two films, and PET-MAD relaxed them, and then, with every mass set to 25 u, melted the middle of the stack at 5000 K, held it at 3200 K for 4.5 ps, cooled it to 1400 K in 9 ps and then to 100 K, and relaxed it. r²SCAN at 500 eV (PAW, Γ point, dipole correction) then relaxed it for up to 12 steps, towards 0.12 eV/Å. Atoms tagged 0 stayed where the potentials put them, and those tagged 2 moved as one body. The undoped stacks' and crystalline oxides' values were calculated beforehand in the DFT code, with the same PAW files. A threshold shift is the vacuum step of a blank, which is the same stack with a layer of HfO₂, less this stack's. In trials with Tc alone, no chain of bonds joined the silica to the hafnia in 8 of 11 cells. The shift of such a cell is that of two separate faces with the oxide between them, and not of a bonded gate stack.", "check_against_measurements": "This method missed its check: for six elements, differences between mean shifts were 0.32 V off, where 0.25 was allowed and predicting no change gives 0.44. That supports a large change's direction, and not its size. The other quantities are unchecked. No measured shift was compared for Ga. No measured shift was compared for Tc.", "limits": "There is no silicon channel, gate metal or fixed charge, and the layer was put at the interface by hand. The potentials have no explicit long-range electrostatics. PET-MAD's energies favour large dipoles more than r²SCAN's do, so it probably exaggerates differences between layers. The slab's free faces can set its gap. The melt's height is fixed by an assumed volume for each oxide, which the added thickness mostly repeats.", "note": "This is one small glass. Its step scatters from glass to glass by 0.6 to 1.2 V, depending on the layer, so only the mean of many is a prediction. A state's shares are as the DFT code divides it among the atoms, and another division would give other shares.", "zero_of_the_shifts": "The blank only adds HfO₂ to HfO₂, which should shift nothing, yet its vacuum step lies 0.26 ± 0.05 V from that of the stack with no layer, for an unknown cause. So the zero of these shifts is unsure by about that much, and those from the blank were mostly more negative than the measured ones. This layer's mean shift is negative from the blank and positive from the stack with no layer, so the calculation doesn't show which way it moves a threshold.", "threshold_shift_of_all_cells_V": {"mean": -0.066, "standard_error": 0.079, "cells": 108, "mean_from_the_stack_with_no_layer": 0.228}, "r2SCAN": {"vacuum_step_hafnia_less_silica_eV": -2.655, "slab_gap_eV": 1.357, "highest_filled_state_shares": {"O": 0.94, "Si": 0.01, "Hf": 0.0, "Tc": 0.01, "Ga": 0.04}, "lowest_empty_state_shares": {"O": 0.49, "Si": 0.0, "Hf": 0.03, "Tc": 0.48, "Ga": 0.0}, "threshold_shift_V": 1.316, "largest_force_left_eV_per_angstrom": 0.116, "dopants": {"Ga": {"effective_coordination_number": 3.63, "oxygen_bond_angstrom": 1.813, "share_of_its_oxygens_on_Si": 0.58, "share_of_its_oxygens_on_Hf": 0.17}, "Tc": {"effective_coordination_number": 3.91, "oxygen_bond_angstrom": 1.726, "share_of_its_oxygens_on_Si": 0.0, "share_of_its_oxygens_on_Hf": 0.44}}, "Si_O_Si_bridges": 43, "oxygens_on_one_Si": 10, "O_O_bonds": 0}, "structure_from_the_learned_potentials": {"cell_angstrom": [10.5, 10.5, 31.0], "elements": "O Si O O O O Si O O O Si O O O Si O O Si O Si O Si O O O Si O Si Si O Si Si O O O O Si O O O O O Si O O O O O Si Si Si Si O O O O O O O O Si O O Si Si Si O O Si O Si O Hf O O O Hf Hf Hf O O O Hf Hf O O O Hf Hf O O Hf O O O O Hf O O Hf Hf Hf O O O O O O Hf O Hf O O O O O Hf O Hf Hf O Hf O Hf O O O O O O Hf O Hf O O O O O Hf Hf O O O O O O Tc O O Ga O Tc Tc O Ga O Tc O Ga O O Ga O O O O O O O O O O", "tags": "1010111101100101101110101000101111011100001000010010101001000001011011002222222111221221121211111221122211222111212121212121212122112212121112111111111111111111111111111111", "positions_angstrom": [[8.369, 2.194, 14.556], [9.276, 6.598, 9.065], [2.079, 10.28, 11.164], [2.996, 5.014, 5.348], [9.423, 2.137, 10.385], [8.003, 8.146, 12.215], [10.254, 4.939, 13.117], [10.372, 9.492, 12.386], [1.563, 6.036, 7.079], [8.598, 6.242, 10.492], [1.434, 9.891, 12.613], [9.256, 2.443, 7.633], [2.486, 1.594, 9.073], [8.208, 10.243, 13.681], [8.118, 1.306, 7.522], [8.348, 10.345, 10.973], [3.758, 5.72, 12.205], [5.619, 5.34, 8.619], [4.307, 1.249, 10.985], [3.112, 0.504, 10.149], [10.054, 4.066, 14.52], [3.418, 9.474, 7.602], [1.202, 5.671, 13.199], [8.483, 7.932, 8.547], [3.378, 6.227, 14.614], [4.455, 5.193, 6.051], [5.246, 6.572, 5.689], [1.819, 4.564, 6.416], [8.149, 0.639, 14.999], [4.248, 5.209, 7.709], [5.382, 1.983, 11.99], [0.232, 3.109, 10.519], [2.794, 3.691, 13.754], [10.214, 4.178, 11.671], [0.328, 7.123, 9.012], [6.526, 5.924, 12.239], [8.767, 9.557, 12.318], [2.104, 8.627, 13.331], [0.644, 3.569, 8.92], [4.739, 2.2, 7.765], [10.146, 8.079, 6.638], [4.772, 8.794, 7.026], [8.006, 6.563, 11.983], [6.522, 4.073, 8.1], [7.016, 1.912, 6.488], [3.622, 9.763, 9.205], [6.17, 6.789, 8.147], [6.898, 1.917, 11.42], [5.922, 2.996, 7.009], [5.887, 7.631, 6.774], [8.011, 1.324, 10.428], [8.675, 8.676, 7.121], [6.733, 0.582, 15.842], [8.685, 10.321, 7.17], [1.543, 2.519, 11.24], [0.257, 4.085, 6.313], [2.465, 3.141, 6.937], [9.014, 5.957, 13.092], [2.119, 8.528, 7.455], [7.323, 1.287, 8.936], [10.026, 3.853, 7.766], [3.101, 0.407, 6.869], [5.366, 3.873, 5.749], [5.197, 5.136, 11.717], [0.922, 7.451, 7.518], [8.866, 3.427, 15.474], [5.13, 3.581, 12.067], [9.201, 5.213, 8.166], [2.764, 5.274, 13.427], [5.246, 5.324, 10.133], [3.167, 1.871, 7.617], [7.318, 8.254, 6.284], [9.642, 2.499, 24.122], [8.288, 9.502, 25.583], [3.037, 5.998, 25.593], [8.287, 5.998, 25.584], [9.655, 5.997, 24.115], [6.986, 4.246, 25.222], [9.655, 9.5, 24.114], [6.666, 0.358, 20.301], [4.796, 6.194, 18.169], [6.872, 2.61, 21.479], [1.74, 7.748, 25.222], [6.992, 7.749, 25.214], [1.335, 4.38, 19.674], [8.229, 0.762, 23.632], [5.838, 2.501, 25.65], [0.054, 2.622, 20.086], [8.2, 7.571, 21.57], [2.979, 4.241, 23.641], [1.635, 2.45, 21.361], [1.733, 0.75, 25.23], [4.58, 4.472, 16.097], [5.153, 9.381, 18.18], [6.586, 7.938, 20.36], [9.446, 2.508, 21.909], [5.212, 9.465, 20.083], [0.585, 2.499, 25.652], [5.508, 4.246, 23.838], [5.343, 2.543, 20.13], [2.746, 4.336, 21.541], [4.403, 5.999, 24.12], [0.259, 4.246, 23.839], [5.847, 6.004, 25.642], [4.946, 9.06, 14.393], [9.353, 7.661, 19.751], [2.991, 7.751, 23.638], [5.507, 0.753, 23.838], [4.391, 2.5, 24.129], [7.794, 9.396, 18.183], [7.851, 4.234, 18.041], [4.188, 5.935, 22.035], [5.848, 9.497, 25.644], [1.596, 0.718, 13.56], [5.518, 7.75, 23.826], [10.043, 5.412, 17.738], [6.986, 0.752, 25.221], [3.312, 7.817, 16.361], [4.402, 9.5, 24.122], [8.096, 0.97, 17.812], [3.029, 2.502, 25.61], [2.83, 0.721, 21.574], [8.23, 4.24, 23.633], [8.003, 4.343, 21.473], [0.596, 6.002, 25.646], [9.742, 7.967, 16.997], [3.036, 9.502, 25.594], [4.111, 0.849, 20.029], [0.259, 0.753, 23.839], [2.978, 0.762, 23.643], [5.325, 6.117, 20.364], [4.213, 9.561, 22.014], [1.734, 4.246, 25.228], [8.279, 2.501, 25.601], [3.78, 0.463, 16.111], [0.27, 7.749, 23.829], [6.83, 5.966, 21.807], [8.242, 7.751, 23.628], [8.172, 0.852, 21.459], [2.59, 7.817, 21.581], [8.915, 9.502, 21.923], [0.595, 9.496, 25.645], [9.192, 1.125, 19.606], [6.649, 4.608, 19.72], [7.554, 6.482, 17.948], [6.789, 2.458, 18.369], [4.466, 6.107, 16.453], [3.955, 7.723, 20.143], [5.842, 6.764, 15.788], [3.734, 9.409, 17.125], [2.277, 5.277, 17.141], [2.481, 1.535, 17.381], [8.589, 7.854, 18.19], [1.681, 9.595, 21.36], [5.134, 0.293, 14.854], [1.41, 7.115, 18.982], [1.138, 5.575, 18.36], [5.176, 1.419, 13.459], [3.423, 8.142, 14.421], [9.134, 0.287, 16.242], [3.793, 2.48, 17.941], [2.03, 2.313, 12.959], [1.788, 2.174, 16.0], [9.115, 4.01, 19.726], [1.181, 1.97, 18.565], [1.707, 6.05, 21.613], [7.794, 4.506, 16.022], [2.264, 10.298, 17.902], [4.17, 2.507, 21.997], [9.341, 5.947, 21.979], [9.104, 2.767, 17.066], [4.169, 4.257, 20.104]]}, "structure_after_r2SCAN": {"cell_angstrom": [10.5, 10.5, 31.0], "elements": "O Si O O O O Si O O O Si O O O Si O O Si O Si O Si O O O Si O Si Si O Si Si O O O O Si O O O O O Si O O O O O Si Si Si Si O O O O O O O O Si O O Si Si Si O O Si O Si O Hf O O O Hf Hf Hf O O O Hf Hf O O O Hf Hf O O Hf O O O O Hf O O Hf Hf Hf O O O O O O Hf O Hf O O O O O Hf O Hf Hf O Hf O Hf O O O O O O Hf O Hf O O O O O Hf Hf O O O O O O Tc O O Ga O Tc Tc O Ga O Tc O Ga O O Ga O O O O O O O O O O", "tags": "1010111101100101101110101000101111011100001000010010101001000001011011002222222111221221121211111221122211222111212121212121212122112212121112111111111111111111111111111111", "positions_angstrom": [[8.468, 2.293, 14.33], [9.276, 6.598, 9.065], [2.068, 10.312, 11.138], [2.996, 5.014, 5.348], [9.366, 2.256, 10.42], [7.99, 8.185, 12.146], [10.361, 5.063, 13.006], [10.408, 9.427, 12.4], [1.563, 6.036, 7.079], [8.582, 6.241, 10.481], [1.456, 9.893, 12.58], [9.256, 2.443, 7.633], [2.486, 1.594, 9.073], [8.211, 10.31, 13.534], [8.118, 1.306, 7.522], [8.513, 10.35, 10.857], [3.817, 5.721, 12.099], [5.619, 5.34, 8.619], [4.303, 1.27, 10.95], [3.116, 0.508, 10.127], [10.212, 4.121, 14.364], [3.418, 9.474, 7.602], [1.303, 5.795, 13.118], [8.483, 7.932, 8.547], [3.528, 6.261, 14.467], [4.455, 5.193, 6.051], [5.246, 6.572, 5.689], [1.819, 4.564, 6.416], [8.26, 0.752, 14.807], [4.248, 5.209, 7.709], [5.384, 1.982, 11.944], [0.229, 3.155, 10.5], [2.816, 3.734, 13.668], [10.298, 4.342, 11.558], [0.328, 7.123, 9.012], [6.584, 5.922, 12.297], [8.817, 9.559, 12.224], [2.198, 8.64, 13.246], [0.644, 3.569, 8.92], [4.739, 2.2, 7.765], [10.146, 8.079, 6.638], [4.772, 8.794, 7.026], [8.034, 6.594, 11.969], [6.522, 4.073, 8.1], [7.016, 1.912, 6.488], [3.622, 9.763, 9.205], [6.17, 6.789, 8.147], [6.906, 1.779, 11.451], [5.922, 2.996, 7.009], [5.887, 7.631, 6.774], [8.035, 1.324, 10.407], [8.675, 8.676, 7.121], [6.865, 0.734, 15.703], [8.685, 10.321, 7.17], [1.477, 2.503, 11.273], [0.257, 4.085, 6.313], [2.465, 3.141, 6.937], [9.112, 6.066, 13.059], [2.119, 8.528, 7.455], [7.323, 1.287, 8.936], [10.026, 3.853, 7.766], [3.101, 0.407, 6.869], [5.366, 3.873, 5.749], [5.282, 5.144, 11.706], [0.922, 7.451, 7.518], [8.975, 3.519, 15.251], [5.235, 3.588, 12.02], [9.201, 5.213, 8.166], [2.832, 5.302, 13.317], [5.354, 5.354, 10.143], [3.167, 1.871, 7.617], [7.318, 8.254, 6.284], [9.707, 2.66, 23.826], [8.352, 9.663, 25.287], [3.101, 6.159, 25.297], [8.351, 6.159, 25.288], [9.719, 6.158, 23.82], [7.05, 4.407, 24.926], [9.719, 9.661, 23.818], [6.762, 0.513, 20.019], [4.94, 6.284, 17.934], [6.975, 2.779, 21.16], [1.805, 7.909, 24.927], [7.056, 7.91, 24.918], [1.468, 4.5, 19.343], [8.293, 0.923, 23.336], [5.902, 2.662, 25.355], [0.148, 2.764, 19.822], [8.307, 7.732, 21.276], [3.043, 4.402, 23.346], [1.728, 2.61, 21.105], [1.797, 0.911, 24.934], [4.808, 4.522, 15.887], [5.28, 9.509, 17.907], [6.702, 8.1, 20.081], [9.534, 2.672, 21.632], [5.314, 9.609, 19.802], [0.649, 2.66, 25.356], [5.572, 4.407, 23.542], [5.433, 2.66, 19.834], [2.849, 4.484, 21.241], [4.467, 6.16, 23.824], [0.323, 4.407, 23.543], [5.911, 6.165, 25.346], [5.053, 9.112, 14.348], [9.5, 7.807, 19.461], [3.056, 7.912, 23.342], [5.571, 0.914, 23.542], [4.455, 2.661, 23.833], [7.919, 9.516, 17.908], [7.964, 4.386, 17.775], [4.262, 6.108, 21.74], [5.912, 9.658, 25.348], [1.587, 0.706, 13.55], [5.582, 7.911, 23.53], [10.188, 5.528, 17.399], [7.05, 0.912, 24.925], [3.405, 7.832, 16.215], [4.466, 9.661, 23.826], [8.198, 1.118, 17.568], [3.093, 2.662, 25.315], [2.91, 0.863, 21.277], [8.294, 4.401, 23.338], [8.101, 4.51, 21.174], [0.66, 6.163, 25.35], [9.944, 8.137, 16.724], [3.101, 9.663, 25.298], [4.196, 0.982, 19.737], [0.323, 0.914, 23.543], [3.042, 0.923, 23.347], [5.44, 6.282, 20.084], [4.294, 9.715, 21.726], [1.798, 4.407, 24.933], [8.344, 2.662, 25.306], [3.86, 0.526, 15.976], [0.334, 7.91, 23.533], [6.924, 6.129, 21.545], [8.307, 7.912, 23.333], [8.261, 1.013, 21.17], [2.695, 7.955, 21.28], [9.01, 9.66, 21.642], [0.659, 9.657, 25.349], [9.293, 1.269, 19.36], [6.806, 4.833, 19.433], [7.739, 6.644, 17.626], [6.891, 2.62, 18.131], [4.642, 6.161, 16.212], [4.062, 7.88, 19.845], [6.0, 6.868, 15.566], [3.783, 9.435, 16.958], [2.417, 5.293, 16.797], [2.579, 1.578, 17.166], [8.766, 8.012, 17.89], [1.78, 9.732, 21.048], [5.258, 0.35, 14.773], [1.594, 7.195, 18.603], [1.287, 5.659, 18.003], [5.078, 1.478, 13.418], [3.536, 8.188, 14.292], [9.272, 0.424, 16.028], [3.861, 2.596, 17.673], [2.034, 2.308, 12.965], [1.835, 2.228, 15.817], [9.243, 4.16, 19.437], [1.306, 2.003, 18.386], [1.801, 6.191, 21.276], [7.898, 4.605, 15.768], [2.312, 10.333, 17.686], [4.262, 2.645, 21.705], [9.437, 6.11, 21.68], [9.216, 2.888, 16.843], [4.301, 4.395, 19.829]]}, "run_times": ["melt and quench of 2 cells with the learned potential PET-MAD, 64 runs (172 atoms): 3,094 to 6,171 s each on 4 vCPUs (AMD EPYC, Intel Xeon).", "r²SCAN relaxation, 128 runs (172 atoms): 133 to 1,219 s each on 16 vCPUs (AMD EPYC, Intel Xeon).", "HSE06 single point, 4 runs (172 atoms): 680 to 1,584 s each on 16 vCPUs (AMD EPYC, Intel Xeon)."]}